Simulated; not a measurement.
{"formula": "BaCuGa2", "space_group": "R-3m", "property": "relaxed structure and formation energy", "method": {"name": "r²SCAN", "program": "dft", "known_error": "On alloys and other crystals with few anions or none in our tests, it missed measured formation enthalpies by 0.05 eV per atom and volumes by 1.5% on average. Its competing phases and elements may have used any of our builds. Put on one zero, their energies agreed within 0.13 meV per atom in nine of ten, but about one magnetic run in fifty ended in another state."}, "notes": ["A learned potential took the relaxation's first steps, and DFT finished it. No distortion of lower symmetry was looked for, except any that an order of spins or orbitals brings, so the crystal may be unstable against one.", "The hull is built from a list of measured and predicted phases of these elements, in the same method. Most of those were relaxed by a learned potential and then loosely by DFT, which in a few left the potential's cell as it was.", "In our tests the cohesive energies of 22 transition metals missed by 0.4 eV per atom on average, and a compound carries its elements' errors in proportion.", "The states at the Fermi level are averaged over about 0.1 eV.", "The formation energy is relative to bcc Ba, fcc Cu and α-Ga."], "values": {"formation_energy_eV_per_atom": -0.36, "energy_above_hull_meV_per_atom": 73, "cohesive_energy_eV_per_atom": 3.26, "band_gap_eV": 0.0, "states_at_fermi_level_per_eV_per_atom": 0.64, "unenhanced_sommerfeld_coefficient_mJ_per_K2_per_mol_of_atoms": 1.51, "density_g_per_cm3": 5.94, "volume_Å3_per_atom": 23.77, "magnetic_order": "none", "dimensions_of_bonding": 3, "is_polar": false, "nearest_neighbours_Å": {"Cu–Ga": 2.53, "Ba–Ga": 3.45}, "neighbours": {"Ba": "8 Ga (6 at 3.45 and 2 at 3.68 Å), 6 Cu at 3.91 Å and 6 Ba at 4.24 Å", "Cu": "6 Ga at 2.53 Å and 6 Ba at 3.91 Å", "Ga": "3 Cu at 2.53 Å, 3 Ga at 2.75 Å and 4 Ba (3 at 3.45 and 1 at 3.68 Å)"}, "lowest_mixture_of_other_formulas": [{"formula": "BaGa2", "space_group": "P6/mmm", "share_of_atoms": 0.75, "formation_energy_eV_per_atom": -0.577, "structure_is_from": "the Materials Project"}, {"formula": "Cu", "share_of_atoms": 0.25}], "energy_above_that_mixture_meV_per_atom": 73}, "structure": {"cell": {"a": 4.24, "c": 18.321}, "sites": [["Ba", "3a", 0, 0, 0], ["Cu", "3b", 0, 0, 0.5], ["Ga", "6c", 0, 0, 0.2008]], "relaxed_in": "r²SCAN", "before_relaxation": {"source": "a calculated one from the Alexandria database", "space_group": "R-3m", "cell": {"a": 4.302, "c": 18.297}, "sites": [["Ba", "3a", 0, 0, 0], ["Cu", "3b", 0, 0, 0.5], ["Ga", "6c", 0, 0, 0.2014]]}}, "notes_on_the_results": {"notes": ["Another structure of this formula, one from Alexandria in space group Cmcm, lies 50 meV per atom below the crystal. That structure has a formation energy of −0.410 eV per atom and 22.8 Å³ per atom, and is listed with 8 atoms in its primitive cell. On its own mesh of k-points, that structure's gap is zero in r²SCAN.", "No lower state came from starting with parallel or opposed spins. The first, coarse run had moments, which died in the relaxation."]}, "run_times": {"relaxation_and_ground_state": ["The learned potential PET-MAD, first guess at the structure, which DFT may not use (4 atoms): 17 s on 4 vCPUs (Intel Xeon).", "r²SCAN single point, 6 runs: from 8 s (4 atoms, 338 k-points, light settings) to 16 s (8 atoms, 169 k-points, spin-polarised, light settings) on 4 vCPUs (Intel Xeon), summing to 73 s.", "r²SCAN single point, 2 runs (8 atoms, 196 k-points, spin-polarised, light settings): 6 to 8 s each on 16 vCPUs.", "r²SCAN relaxation, 2 runs (4 atoms, 392 k-points, spin-polarised, 5 steps): 30 to 35 s each on 4 vCPUs (Intel Xeon).", "r²SCAN relaxation (4 atoms, 2,560 k-points, 5 steps): 10 s on 16 vCPUs (Intel Xeon).", "r²SCAN single point with band energies (4 atoms, 500 k-points, bands at 264 k-points): 22 s on 4 vCPUs (Intel Xeon).", "Together these used 18 vCPU-minutes."]}}